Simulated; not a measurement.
{"formula": "Be2C", "space_group": "Fm-3m", "property": "point defect", "of": {"defect": "Si on C's site"}, "method": {"name": "HSE06 supercell at one k-point, with the atoms held where r²SCAN left them after a search in PBEsol, and corrected for its size", "program": "VASP 6.6.1, with our DFT code for the band gap and the permittivities, and pydefect 0.10.1 for the correction"}, "notes": ["An electron that might trap itself beside it wasn't sought. Only the nearest neighbours are listed, so longer bonds may be left out.", "The remaining notes are on the crystal's structure and ground state.", "The gap in r²SCAN is typically 20 to 30% too narrow, by our tests."], "caution": "Some of these results are doubtful; see the notes after them.", "structure": {"cell": {"a": 4.321}, "sites": [["Be", "8c", 0.25, 0.25, 0.25], ["C", "4a", 0, 0, 0]], "relaxed_in": "r²SCAN", "starting_structure": "a measured one from the Crystallography Open Database"}, "values": {"host_band_gap_eV": 1.91, "stable_charges": [0], "transition_levels": []}, "ground_state": {"method": "r²SCAN", "program": "our DFT code", "energy_above_hull_meV_per_atom": 0, "magnetic_order": "none"}, "notes_on_the_results": {"notes": ["Charges from +2 to −2 were calculated, in a supercell of 108 atoms whose images lie 9.7 Å apart. There, at one mean-value k-point, away from Γ, VASP relaxed 15 defect structures with PBEsol, and then, with r²SCAN, the best at each charge that the defect held. A relaxation stops, often at its first step in the second functional, once it is predicted to gain under 4 meV more in the first or 8 meV in the second, and that gain is counted. One that runs out of steps may have up to 50 meV left. The size correction (after Kumagai and Oba) uses a static permittivity of 14.5.", "VASP then ran HSE06 on three of the defect's structures and on the perfect cell, with the atoms held. Those are the states that were stable in r²SCAN or might become so, and the hybrid hasn't tested any other charge. The valence-band top is the perfect cell's highest level, moved by r²SCAN's step from its k-point to the true top, and the gap of 1.9 eV is HSE06's by our DFT code.", "A carrier is widely spread in the hybrid. In so small a cell its exchange with itself and the size correction then make its level too deep, so that isn't settled.", "A charge of +1 isn't counted, since its last carriers are probably the band's own, which only so small a cell holds near the defect.", "As the Fermi level rises through the gap, the defect's charge seems to go from +1 to 0. (+1/0) isn't settled, and came out 0.16 eV above the valence-band top and 1.76 eV below the conduction-band bottom. No negative state was found to be stable in the gap.", "Counting from the valence-band top, the study from r²SCAN's energies, in the same gap, has no level in the gap.", "At a charge of 0, it has 8 Be at 2.04 Å, where C had 8 Be at 1.87 Å. At a charge of +1, with one unpaired electron, it has 8 Be at 2.06 Å, where C had 8 Be at 1.87 Å.", "At a charge of +1 a carrier has a wide orbital, which in so small a cell gains up to 0.18 eV too much by exchange with itself, so it may be bound that much less."], "on_the_method": {"known_error": "This sort of defect wasn't checked systematically, but donors' levels deeper than 0.1 eV were 0.3 eV from measured ones on average, and anion vacancies' 0.5 eV."}}, "run_times": {"this_property": ["Our DFT code, r²SCAN single point (3 atoms, 432 k-points): 4 s on 4 vCPUs (AMD EPYC).", "Our DFT code, HSE06 single point with band energies (3 atoms, 432 k-points, bands at 1 k-point): 5 s on 16 vCPUs (AMD EPYC).", "Our DFT code, r²SCAN single point with band energies (3 atoms, 10×10×10 k-mesh, bands at 4 k-points): 4 s on 4 vCPUs (AMD EPYC).", "Our DFT code, r²SCAN DFPT Γ-point phonons, permittivity and Born charges with their ground state (3 atoms, 432 k-points, further k-points of its own for the field's response): 6 s on 4 vCPUs (AMD EPYC).", "pydefect, finite-size charge corrections, 16 runs: 2 to 3 s each on 4 vCPUs, summing to 33 s.", "Its runs, timed or not, include those on the perfect crystal, and the semilocal search for the defect's structures."]}}